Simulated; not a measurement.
{"formula": "Ca3Zr2NbN6", "space_group": "C2/m", "property": "Bader charges", "method": {"name": "r²SCAN, with Bader's analysis of the density", "program": "our DFT code", "known_error": "In our tests on over 100 crystals, our DFT code's and VASP's mean charges of an element differed by 0.01 e in the median, and by about 0.3 e at most, in perchlorates, where our DFT code's match a calculation with all the electrons."}, "notes": ["A Bader charge is not an oxidation state: in a salt it's usually smaller, and in an alloy it also counts how the atoms share the space.", "Our own script averages the atoms' charges, and gives any maximum of the density on a bond between two like atoms of a non-metal or metalloid to those atoms.", "Electrons between the atoms, as in an electride, count as an atom's unless the density has a maximum there."], "structure": {"cell": {"a": 5.649, "b": 9.783, "c": 5.88, "beta": 108.7}, "sites": [["Ca", "2a", 0, 0, 0], ["Ca", "4g", 0, 0.3336, 0], ["Zr", "4h", 0, 0.1666, 0.5], ["Nb", "2d", 0, 0.5, 0.5], ["N", "4i", 0.2471, 0, 0.7138], ["N", "8j", 0.2333, 0.338, 0.714]], "relaxed_in": "r²SCAN", "starting_structure": "a calculated one from the Alexandria database"}, "values": {"mean_charges_e": {"Ca": 1.4, "Zr": 2.25, "Nb": 2.29, "N": -1.83}, "mean_basin_volumes_Å3": {"Ca": 11.5, "Zr": 11.0, "Nb": 10.7, "N": 14.5}}, "ground_state": {"method": "r²SCAN", "program": "our DFT code", "energy_above_hull_meV_per_atom": 8, "magnetic_order": "none"}, "notes_on_the_results": {"notes": ["The remaining notes are on the crystal's structure and ground state.", "The ground state's Fermi level lies about 1.0 eV above a gap of about 0.6 eV, with 1 electron between them for every 12 atoms."]}, "run_times": {"this_property": ["Our DFT code, r²SCAN single point with Bader charges (12 atoms, 576 k-points): 14 s on 16 vCPUs (AMD EPYC)."]}}